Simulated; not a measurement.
{"formula": "Tm2O2S", "space_group": "P-3m1", "property": "Seebeck coefficient against doping and temperature", "of": {"carriers": "electrons"}, "method": {"name": "Boltzmann equation at a constant relaxation time, on r²SCAN's bands with spin–orbit coupling", "program": "VASP 6.6.1 and BoltzTraP2 26.3.1", "known_error": "In our only tests with gaps over 1 eV in r²SCAN, on three oxides and TiCoSb, whose gaps reach 2.2 eV, it fell short of all 14 measured coefficients, typically by a third."}, "notes": ["The bands are VASP's, with its own PAW files, since our DFT code can't give spin–orbit coupling with the PAW files that we made to hold 4f in the core. So their gap without the coupling can differ from the ground state's.", "BoltzTraP2 interpolated the bands from 132 k-points that symmetry leaves distinct, and misses further points near the edges by about 1 meV.", "Each mass is that of one parabolic band with as many electrons and the same conductivity or Seebeck coefficient.", "The values without an axis are for grains of all orientations side by side.", "While one sign of carrier conducts, the coefficient depends on how the relaxation time changes with energy, and not on its length. The second set of values has scattering in proportion to the density of states, which in doped crystals missed measurements by more, nearly always falling short, and sometimes had the wrong sign.", "Doping only moves the Fermi level in the static crystal's bands, which is crude at 10²¹ per cm³. Phonon drag and polarons are left out, and whether the crystal can be so doped or so heated isn't calculated.", "The remaining notes are on the crystal's structure and ground state.", "Tm is calculated as trivalent, with its 4f electrons held in the core, so their moment and levels are left out. Its PAW file is pslibrary's, regenerated with an added f projector that was set by agreement with VASP.", "Tm's empty 4f level may really lie below the conduction band, and narrow the gap.", "The gap in r²SCAN is usually too narrow, unless a real 4f level lies inside it."], "caution": "The crystal's structure or ground state is in some doubt; see the notes after the results.", "structure": {"cell": {"a": 3.714, "c": 6.49}, "sites": [["Tm", "2d", "1/3", "2/3", 0.284], ["O", "2d", "1/3", "2/3", 0.6289], ["S", "1a", 0, 0, 0]], "relaxed_in": "r²SCAN", "starting_structure": "a measured one from the Crystallography Open Database"}, "values": {"net_doping_per_cm3": [1e+18, 1e+19, 1e+20, 1e+21], "seebeck_coefficient_microvolt_per_K": {"300 K": [-500, -305, -131, -40], "600 K": [-600, -403, -216, -79], "900 K": [-662, -465, -272, -114]}, "seebeck_coefficient_with_scattering_by_density_of_states_microvolt_per_K": {"300 K": [-446, -253, -88, -17], "600 K": [-537, -340, -156, -33], "900 K": [-592, -395, -204, -52]}, "seebeck_coefficient_by_axis_microvolt_per_K": {"a": {"300 K": [-500, -304, -131, -39], "600 K": [-599, -402, -214, -76], "900 K": [-659, -462, -269, -109]}, "c": {"300 K": [-502, -306, -133, -43], "600 K": [-604, -407, -220, -86], "900 K": [-670, -472, -280, -125]}}, "conductivity_over_relaxation_time_1e18_per_ohm_m_s": {"300 K": [0.042, 0.42, 4.1, 36], "600 K": [0.04, 0.4, 4.0, 35], "900 K": [0.038, 0.38, 3.8, 33]}, "conductivity_over_relaxation_time_by_axis_1e18_per_ohm_m_s": {"a": {"300 K": [0.046, 0.46, 4.5, 38], "600 K": [0.044, 0.43, 4.3, 37], "900 K": [0.041, 0.41, 4.0, 35]}, "c": {"300 K": [0.035, 0.35, 3.4, 32], "600 K": [0.034, 0.34, 3.3, 31], "900 K": [0.033, 0.33, 3.2, 31]}}, "fermi_level_above_the_conduction_band_bottom_eV": {"300 K": [-0.08, -0.02, 0.06, 0.29], "600 K": [-0.23, -0.11, 0.03, 0.27], "900 K": [-0.4, -0.21, -0.02, 0.25]}, "conductivity_mass_in_electron_masses": {"300 K": [0.67, 0.67, 0.69, 0.78], "600 K": [0.7, 0.7, 0.71, 0.8], "900 K": [0.74, 0.74, 0.75, 0.84]}, "seebeck_mass_in_electron_masses": {"300 K": [1.1, 1.1, 1.1, 1.3], "600 K": [1.1, 1.1, 1.2, 1.4], "900 K": [1.2, 1.2, 1.3, 1.4]}, "highest_power_factor_over_relaxation_time_1e10_W_per_m_K2_s": {"300 K": 7.2, "600 K": 23, "900 K": 44}, "doping_at_that_power_factor_per_cm3": {"300 K": 3e+20, "600 K": 5e+20, "900 K": 8e+20}, "seebeck_coefficient_at_that_power_factor_microvolt_per_K": {"300 K": -77, "600 K": -114, "900 K": -126}, "with_a_coefficient_of_at_least_100_microvolt_per_K": {"highest_power_factor_over_relaxation_time_1e10_W_per_m_K2_s": {"300 K": 7.2}, "doping_at_that_power_factor_per_cm3": {"300 K": 2e+20}, "seebeck_coefficient_at_that_power_factor_microvolt_per_K": {"300 K": -102}}, "gap_of_these_bands_eV": 3.39}, "ground_state": {"method": "r²SCAN", "program": "our DFT code", "energy_above_hull_meV_per_atom": 0, "magnetic_order_without_4f_moments": "none"}, "notes_on_the_results": {"notes": ["The bands have a gap of 3.39 eV, against a gap of 3.46 eV without spin–orbit coupling. The 4f electrons of Tm are held in the core. That leaves out their moments, which would scatter the carriers, and their levels, which may lie in the gap and trap them.", "Within 0.3 eV of their bottom, the conduction bands have minima at K (2 valleys) and at Γ (one valley, 0.13 eV higher). Valleys with a barrier of under 15 meV between them count as one.", "The highest power factor is sought among the dopings of 10¹⁷ to 10²¹ per cm³ that give the coefficient the carriers' own sign, and leave the Fermi level within 0.5 eV of the gap. At 300 K its coefficient is under 100 μV/K in size, so the carriers' own conduction of heat would leave a poor thermoelectric.", "The remaining notes are on the crystal's structure and ground state.", "Learned potentials relaxed some other structures of this formula and put them higher, and DFT didn't calculate them, so one may still be lower."]}, "run_times": {"this_property": ["VASP, r²SCAN single point, 2 runs (5 atoms): 21 s (75 k-points, light settings) and 40 s (288 k-points) on 4 vCPUs (AMD EPYC).", "VASP, r²SCAN single point with band energies (5 atoms, 144 k-points, bands at 164 k-points): 1.7 min on 4 vCPUs (AMD EPYC).", "VASP, r²SCAN+SOC single point with band energies, 3 runs (5 atoms, 144 k-points): from 3.8 min (bands at 3 k-points) to 14 min (bands at 96 k-points) on 4 vCPUs (AMD EPYC), summing to 24 min.", "BoltzTraP2, band interpolation and Boltzmann transport (5 atoms, 4 bands, 132 irreducible k-points): 7 s on 4 vCPUs (AMD EPYC).", "BoltzTraP2, band interpolation and search for valleys (5 atoms, 4 bands, 132 irreducible k-points): 3 s on 4 vCPUs (AMD EPYC).", "Together these used 1.8 vCPU-hours."]}}